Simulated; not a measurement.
{"series": "ZrO2 with n La on cation sites and n V on cation sites, in a cell of 32 formula units, stress-free", "what_changes": "the number n", "about": "These values are gathered from the members' own records, and the series may have further members that aren't given here. A pair of members is compared in the methods that have both. The methods disagree on it if two put it in opposite orders, each by more than any stated margin, and it's otherwise too close to tell if one is within that margin. Signs are counted likewise. A percentage is null where the mean size is within the margin. Agreement between methods doesn't show that they're right.", "quantities": [{"quantity": "the monoclinic (P2₁/c) phase's energy over the polar phase's, in meV per formula unit", "methods_and_checks": ["DFT, from structures that the learned potential PET-MAD proposed. Each semilocal functional has its own relaxations, and any other method is a single point on those of r²SCAN+rVV10. The nearest checks against measurements follow, for r²SCAN+rVV10. The tetragonal phase's energy over the monoclinic's at 0 K, against the heats of that change in hot HfO2 and ZrO2: 28% too high on 2 values (mark 30%); the change is 98% off. This missed our marks. Whether the dopants with which one lab found a high remanent polarisation (Y, La, Sr, Ba, Nd, Sm and Er) favour polar over monoclinic HfO2, at 6.25%, more than those with a low one (Al, Ga, In, Mg, Co and Ni): 42 of 42 pairs go the right way. This met our marks. The order within either group wasn't tested. Which way HfO2's phases move with more Y, Sr, Ba, Mg or Ce, against experiment: 5 of 6 go the right way. This met our marks. The wrong one is Mg's."], "members": [{"member": "n = 0 (Zr32O64)", "r²SCAN+rVV10": -34.2, "r²SCAN": -50.4, "PBEsol": -52.7, "LDA": -39.5, "HSE06": -62.7, "RPA@r²SCAN": -39.3}, {"member": "n = 1 (Zr30LaVO64)", "r²SCAN+rVV10": -18.6, "r²SCAN": -34.1, "PBEsol": -37.9, "LDA": -27.8, "HSE06": -48.0}, {"member": "n = 2 (Zr28La2V2O64)", "note": "No value, as the polar phase relaxed to a structure nearer to the tetragonal phase."}, {"member": "n = 3 (Zr26La3V3O64)", "note": "Its own record lists a doubt. The cell that is listed as the polar phase is strongly distorted, and lies 27% of the way to the tetragonal phase.", "r²SCAN": 9.4, "PBEsol": 2.7, "LDA": 12.5, "HSE06": 1.1}]}, {"quantity": "the tetragonal (P4₂/nmc) phase's energy over the polar phase's, in meV per formula unit", "methods_and_checks": ["DFT, from structures that the learned potential PET-MAD proposed. Each semilocal functional has its own relaxations, and any other method is a single point on those of r²SCAN+rVV10. The nearest checks against measurements follow, for r²SCAN+rVV10. The tetragonal phase's energy over the monoclinic's at 0 K, against the heats of that change in hot HfO2 and ZrO2: 28% too high on 2 values (mark 30%); the change is 98% off. This missed our marks. Whether the dopants with which one lab found a high remanent polarisation (Y, La, Sr, Ba, Nd, Sm and Er) favour polar over monoclinic HfO2, at 6.25%, more than those with a low one (Al, Ga, In, Mg, Co and Ni): 42 of 42 pairs go the right way. This met our marks. The order within either group wasn't tested. Which way HfO2's phases move with more Y, Sr, Ba, Mg or Ce, against experiment: 5 of 6 go the right way. This met our marks. The wrong one is Mg's."], "members": [{"member": "n = 0 (Zr32O64)", "r²SCAN+rVV10": 26.8, "r²SCAN": 30.4, "PBEsol": 26.0, "LDA": 10.1, "HSE06": 31.7, "RPA@r²SCAN": 24.3}, {"member": "n = 1 (Zr30LaVO64)", "r²SCAN+rVV10": -9.3, "r²SCAN": -4.5, "PBEsol": -7.6, "LDA": -23.5, "HSE06": -4.7}, {"member": "n = 2 (Zr28La2V2O64)", "note": "No value, as the polar phase relaxed to a structure nearer to the tetragonal phase."}, {"member": "n = 3 (Zr26La3V3O64)", "note": "Its own record lists a doubt. The cell that is listed as the polar phase is strongly distorted, and lies 27% of the way to the tetragonal phase. The cell that is listed as tetragonal is so only on average. It has distorted with the cell's own period, and only 69% of the Hf and Zr that could have eight bonds keep them. An undistorted tetragonal phase would lie higher.", "r²SCAN": -41.0, "PBEsol": -42.5, "LDA": -54.4, "HSE06": -40.4}]}, {"quantity": "the polar phase's gap, in eV", "methods_and_checks": ["DFT, from structures that the learned potential PET-MAD proposed. Each semilocal functional has its own relaxations, and any other method is a single point on those of r²SCAN+rVV10. The gap counts a defect's level. The nearest checks against measurements follow. The HSE06 gap, against a film of Hf0.5Zr0.5O2: 6% too high on 1 value (mark 10%). This met our marks."], "members": [{"member": "n = 0 (Zr32O64)", "r²SCAN+rVV10": 4.4, "r²SCAN": 4.4, "PBEsol": 3.87, "LDA": 3.9, "HSE06": 5.52, "G₀W₀@r²SCAN": 5.76}, {"member": "n = 1 (Zr30LaVO64)", "r²SCAN+rVV10": 2.06, "r²SCAN": 2.16, "PBEsol": 1.77, "LDA": 1.66, "HSE06": 3.23}, {"member": "n = 2 (Zr28La2V2O64)", "note": "No value, as the polar phase relaxed to a structure nearer to the tetragonal phase."}, {"member": "n = 3 (Zr26La3V3O64)", "note": "Its own record lists a doubt. The cell that is listed as the polar phase is strongly distorted, and lies 27% of the way to the tetragonal phase.", "r²SCAN+rVV10": 2.36, "r²SCAN": 2.47, "PBEsol": 2.06, "LDA": 1.9, "HSE06": 3.54}], "agreement": {"margin": 0.03, "all methods": {"on_each_member's_sign": {"agree": 3, "disagree": 0}, "on_each_pair's_order": {"agree": 3, "disagree": 0}}, "r²SCAN against r²SCAN+rVV10": {"on_each_member's_sign": {"agree": 3, "disagree": 0}, "on_each_pair's_order": {"agree": 3, "disagree": 0}, "mean_difference": 0.07, "mean_absolute_difference_as_percent_of_the_mean_size": 2.4, "mean_absolute_difference_in_changes_between_members_as_percent_of_their_mean_size": 4.7}, "PBEsol against r²SCAN+rVV10": {"on_each_member's_sign": {"agree": 3, "disagree": 0}, "on_each_pair's_order": {"agree": 3, "disagree": 0}, "mean_difference": -0.373, "mean_absolute_difference_as_percent_of_the_mean_size": 12.7, "mean_absolute_difference_in_changes_between_members_as_percent_of_their_mean_size": 10.3}, "LDA against r²SCAN+rVV10": {"on_each_member's_sign": {"agree": 3, "disagree": 0}, "on_each_pair's_order": {"agree": 3, "disagree": 0}, "mean_difference": -0.453, "mean_absolute_difference_as_percent_of_the_mean_size": 15.4, "mean_absolute_difference_in_changes_between_members_as_percent_of_their_mean_size": 4.3}, "HSE06 against r²SCAN+rVV10": {"on_each_member's_sign": {"agree": 3, "disagree": 0}, "on_each_pair's_order": {"agree": 3, "disagree": 0}, "mean_difference": 1.16, "mean_absolute_difference_as_percent_of_the_mean_size": 39.3, "mean_absolute_difference_in_changes_between_members_as_percent_of_their_mean_size": 2.6}}}, {"quantity": "the barrier to uniform reversal by the tetragonal structure, in meV per formula unit", "methods_and_checks": ["DFT, from structures that the learned potential PET-MAD proposed. Each semilocal functional has its own relaxations, and any other method is a single point on those of r²SCAN+rVV10. A barrier is its top over the starting state, so it leaves out the larger climb from any lower structure on the way. Barriers have no measured values. The nearest checks against measurements follow, for r²SCAN+rVV10. The steepest slope of a uniform reversal's energy against its polarisation, on the route where it's least, against the coercive fields along c of (111) HfO2 films with Ce, Y or Zr: 7.7 times as large on 5 values (mark 50%). This missed our marks. Films switch by nuclei and moving walls."], "members": [{"member": "n = 0 (Zr32O64)", "r²SCAN+rVV10": 42.2, "r²SCAN": 40.8, "PBEsol": 41.5, "LDA": 39.0, "HSE06": 41.1, "RPA@r²SCAN": 45.6}, {"member": "n = 1 (Zr30LaVO64)", "r²SCAN+rVV10": 19.9, "r²SCAN": 19.0, "PBEsol": 20.8, "LDA": 20.5, "HSE06": 18.8}, {"member": "n = 2 (Zr28La2V2O64)", "note": "No value, as the polar phase relaxed to a structure nearer to the tetragonal phase."}, {"member": "n = 3 (Zr26La3V3O64)", "note": "No value, as the reversed state relaxed to a structure nearer to the tetragonal phase."}], "agreement": {"margin": 2.0, "all methods": {"on_each_member's_sign": {"agree": 2, "disagree": 0}, "on_each_pair's_order": {"agree": 1, "disagree": 0}}, "r²SCAN against r²SCAN+rVV10": {"on_each_member's_sign": {"agree": 2, "disagree": 0}, "on_each_pair's_order": {"agree": 1, "disagree": 0}, "mean_difference": -1.15, "mean_absolute_difference_as_percent_of_the_mean_size": 3.7, "mean_absolute_difference_in_changes_between_members_as_percent_of_their_mean_size": 2.2}, "PBEsol against r²SCAN+rVV10": {"on_each_member's_sign": {"agree": 2, "disagree": 0}, "on_each_pair's_order": {"agree": 1, "disagree": 0}, "mean_difference": 0.1, "mean_absolute_difference_as_percent_of_the_mean_size": 2.6, "mean_absolute_difference_in_changes_between_members_as_percent_of_their_mean_size": 7.2}, "LDA against r²SCAN+rVV10": {"on_each_member's_sign": {"agree": 2, "disagree": 0}, "on_each_pair's_order": {"agree": 1, "disagree": 0}, "mean_difference": -1.3, "mean_absolute_difference_as_percent_of_the_mean_size": 6.1, "mean_absolute_difference_in_changes_between_members_as_percent_of_their_mean_size": 17.0}, "HSE06 against r²SCAN+rVV10": {"on_each_member's_sign": {"agree": 2, "disagree": 0}, "on_each_pair's_order": {"agree": 1, "disagree": 0}, "mean_difference": -1.1, "mean_absolute_difference_as_percent_of_the_mean_size": 3.5, "mean_absolute_difference_in_changes_between_members_as_percent_of_their_mean_size": 0.0}}}, {"quantity": "the barrier to uniform reversal across the cation planes, in meV per formula unit", "methods_and_checks": ["DFT, from structures that the learned potential PET-MAD proposed. Each semilocal functional has its own relaxations, and any other method is a single point on those of r²SCAN+rVV10. A barrier is its top over the starting state, so it leaves out the larger climb from any lower structure on the way. Barriers have no measured values. The nearest checks against measurements follow, for r²SCAN+rVV10. The steepest slope of a uniform reversal's energy against its polarisation, on the route where it's least, against the coercive fields along c of (111) HfO2 films with Ce, Y or Zr: 7.7 times as large on 5 values (mark 50%). This missed our marks. Films switch by nuclei and moving walls."], "members": [{"member": "n = 0 (Zr32O64)", "r²SCAN+rVV10": 129.1, "r²SCAN": 142.4, "PBEsol": 134.8, "LDA": 130.7, "HSE06": 163.8, "RPA@r²SCAN": 144.0}, {"member": "n = 1 (Zr30LaVO64)", "r²SCAN+rVV10": 120.6, "r²SCAN": 136.2, "PBEsol": 123.2, "LDA": 115.9, "HSE06": 157.5}, {"member": "n = 2 (Zr28La2V2O64)", "note": "No value, as the polar phase relaxed to a structure nearer to the tetragonal phase."}, {"member": "n = 3 (Zr26La3V3O64)", "note": "Its own record lists a doubt. The cell that is listed as the polar phase is strongly distorted, and lies 27% of the way to the tetragonal phase.", "r²SCAN": 115.0, "PBEsol": 95.5, "LDA": 83.2, "HSE06": 136.1}]}, {"quantity": "the barrier on the lowest free path found, in meV per formula unit", "methods_and_checks": ["DFT, from structures that the learned potential PET-MAD proposed. Each semilocal functional has its own relaxations, and any other method is a single point on those of r²SCAN+rVV10. A barrier is its top over the starting state, so it leaves out the larger climb from any lower structure on the way. On a free path the rows of atoms needn't reverse in step, so its barrier depends on the cell's size. The main method is r²SCAN+rVV10. The other methods have only the saddle that is highest in the main one. Barriers have no measured values. The nearest checks against measurements follow, for r²SCAN+rVV10. The steepest slope of a uniform reversal's energy against its polarisation, on the route where it's least, against the coercive fields along c of (111) HfO2 films with Ce, Y or Zr: 7.7 times as large on 5 values (mark 50%). This missed our marks. Films switch by nuclei and moving walls."], "members": [{"member": "n = 0 (Zr32O64)", "note": "Its rows are in step at its top.", "r²SCAN+rVV10": 42.2, "r²SCAN": 40.8, "PBEsol": 41.6, "LDA": 38.3, "HSE06": 40.9}, {"member": "n = 1 (Zr30LaVO64)", "r²SCAN+rVV10": 12.8, "r²SCAN": 12.9, "PBEsol": 13.2, "LDA": 10.9, "HSE06": 12.5}, {"member": "n = 2 (Zr28La2V2O64)", "note": "No value, as the polar phase relaxed to a structure nearer to the tetragonal phase."}, {"member": "n = 3 (Zr26La3V3O64)", "note": "Not every route had a reversed state to search towards. Its own record lists a doubt. The cell that is listed as the polar phase is strongly distorted, and lies 27% of the way to the tetragonal phase.", "r²SCAN": 22.3, "PBEsol": 19.2, "LDA": 18.1, "HSE06": 27.4}]}, {"quantity": "the polarisation that reverses by the tetragonal structure, in μC/cm²", "methods_and_checks": ["DFT, from structures that the learned potential PET-MAD proposed. Each semilocal functional has its own relaxations, and any other method is a single point on those of r²SCAN+rVV10. The nearest checks against measurements follow, for r²SCAN+rVV10. The polarisation by the tetragonal route, against spontaneous ones inferred from Y-doped HfO2 films: 12% off on 3 values (mark 20%). This met our marks. That polarisation, against √3 times the remanent one of (111) HfO2 films with Ce, Y or Zr: 2.1 times as large on 5 values (mark 20%); the changes are 46% off; 2 of 2 go the right way. This missed our marks. A remanent value counts only the part of a film that is polar and switches."], "members": [{"member": "n = 0 (Zr32O64)", "r²SCAN+rVV10": 53.7, "r²SCAN": 51.7, "PBEsol": 54.5, "LDA": 56.4}, {"member": "n = 1 (Zr30LaVO64)", "r²SCAN": 44.5, "PBEsol": 48.3, "LDA": 51.4}, {"member": "n = 2 (Zr28La2V2O64)", "note": "No value, as the polar phase relaxed to a structure nearer to the tetragonal phase."}, {"member": "n = 3 (Zr26La3V3O64)", "note": "No value, as the reversed state relaxed to a structure nearer to the tetragonal phase."}]}, {"quantity": "the polarisation that reverses across the cation planes, in μC/cm²", "methods_and_checks": ["DFT, from structures that the learned potential PET-MAD proposed. Each semilocal functional has its own relaxations, and any other method is a single point on those of r²SCAN+rVV10. The nearest checks against measurements follow, for r²SCAN+rVV10. The polarisation by the tetragonal route, against spontaneous ones inferred from Y-doped HfO2 films: 12% off on 3 values (mark 20%). This met our marks. That polarisation, against √3 times the remanent one of (111) HfO2 films with Ce, Y or Zr: 2.1 times as large on 5 values (mark 20%); the changes are 46% off; 2 of 2 go the right way. This missed our marks. A remanent value counts only the part of a film that is polar and switches."], "members": [{"member": "n = 0 (Zr32O64)", "r²SCAN+rVV10": 66.5, "r²SCAN": 67.8, "PBEsol": 66.2, "LDA": 66.1}, {"member": "n = 1 (Zr30LaVO64)", "r²SCAN+rVV10": 71.7, "r²SCAN": 73.7, "PBEsol": 71.3, "LDA": 70.2}, {"member": "n = 2 (Zr28La2V2O64)", "note": "No value, as the polar phase relaxed to a structure nearer to the tetragonal phase."}, {"member": "n = 3 (Zr26La3V3O64)", "note": "Its own record lists a doubt. The cell that is listed as the polar phase is strongly distorted, and lies 27% of the way to the tetragonal phase.", "r²SCAN": 86.6, "PBEsol": 83.2, "LDA": 78.5}]}]}